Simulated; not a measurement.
{"series": "exchange with a surface group, as the face changes (reaction: NH₃(g) + C₂H₅* → NH₂* + C₂H₆(g); crystal: InN; cover of the other sites: none; other atom's group: H; at a surface In atom)", "what_changes": "the face", "about": "These values are gathered from the members' own records, and the series may have further members that aren't given here. A pair of members is compared in the methods that have both. The methods disagree on it if two put it in opposite orders, each by more than any stated margin, and it's otherwise too close to tell if one is within that margin. Signs are counted likewise. A percentage is null where the mean size is within the margin. Agreement between methods doesn't show that they're right.", "quantities": [{"quantity": "the barrier from the lowest earlier minimum on the surface to the saddle, in eV", "methods_and_checks": ["Plane-wave PAW DFT on slabs in the DFT code, with no zero-point terms. A learned potential proposed the structures, r²SCAN+rVV10 converged them, and any other method is a single point on those. This sort of step hasn't been checked against measurements. Where 17 of our saddles' energies from the gas were set against experiments, mostly for small molecules on silicon and metals, r²SCAN+rVV10 was off by 0.38 eV on average (70% of their mean size), and too low in 16. On the same structures the error was 0.30 eV (55%) in rev-vdW-DF2, 0.28 eV (51%) in RPBE. RPBE has no dispersion term, so can put a state that dispersion binds, as it does a large adsorbed molecule, far too high. The methods' agreement is therefore also counted without it."], "members": [{"member": "(10-10)", "note": "Its own record lists a doubt. It counts from the gas bound at another site.", "r²SCAN+rVV10": 1.55, "HSE06-D3(BJ)": 1.63, "rev-vdW-DF2": 1.5, "RPBE": 1.49}, {"member": "(11-20)", "note": "Its own record lists a doubt. It counts from the gas bound at another site. Its largest rise ends at a product far above its lowest. In its lowest product the fragment is on a neighbouring In atom, and the group's own site is bare, so the reaction energy includes any difference between those sites.", "r²SCAN+rVV10": 1.76, "HSE06-D3(BJ)": 1.85, "rev-vdW-DF2": 1.71, "RPBE": 1.72}], "agreement": {"margin": 0.03, "all methods but RPBE": {"on_each_member's_sign": {"agree": 2, "disagree": 0}, "on_each_pair's_order": {"agree": 1, "disagree": 0}}, "all methods": {"on_each_member's_sign": {"agree": 2, "disagree": 0}, "on_each_pair's_order": {"agree": 1, "disagree": 0}}, "HSE06-D3(BJ) against r²SCAN+rVV10": {"on_each_member's_sign": {"agree": 2, "disagree": 0}, "on_each_pair's_order": {"agree": 1, "disagree": 0}, "mean_difference": 0.085, "mean_absolute_difference_as_percent_of_the_mean_size": 5.1, "mean_absolute_difference_in_changes_between_members_as_percent_of_their_mean_size": 4.8}, "rev-vdW-DF2 against r²SCAN+rVV10": {"on_each_member's_sign": {"agree": 2, "disagree": 0}, "on_each_pair's_order": {"agree": 1, "disagree": 0}, "mean_difference": -0.05, "mean_absolute_difference_as_percent_of_the_mean_size": 3.0, "mean_absolute_difference_in_changes_between_members_as_percent_of_their_mean_size": 0.0}, "RPBE against r²SCAN+rVV10": {"on_each_member's_sign": {"agree": 2, "disagree": 0}, "on_each_pair's_order": {"agree": 1, "disagree": 0}, "mean_difference": -0.05, "mean_absolute_difference_as_percent_of_the_mean_size": 3.0, "mean_absolute_difference_in_changes_between_members_as_percent_of_their_mean_size": 9.5}}}, {"quantity": "the largest rise on the whole way from the reactants to the products, any desorption included, in eV", "methods_and_checks": ["Plane-wave PAW DFT on slabs in the DFT code, with no zero-point terms. A learned potential proposed the structures, r²SCAN+rVV10 converged them, and any other method is a single point on those. This sort of step hasn't been checked against measurements. Where 17 of our saddles' energies from the gas were set against experiments, mostly for small molecules on silicon and metals, r²SCAN+rVV10 was off by 0.38 eV on average (70% of their mean size), and too low in 16. On the same structures the error was 0.30 eV (55%) in rev-vdW-DF2, 0.28 eV (51%) in RPBE. RPBE has no dispersion term, so can put a state that dispersion binds, as it does a large adsorbed molecule, far too high. The methods' agreement is therefore also counted without it."], "members": [{"member": "(10-10)", "note": "Its own record lists a doubt. It counts from the gas bound at another site.", "r²SCAN+rVV10": 1.55, "HSE06-D3(BJ)": 1.63, "rev-vdW-DF2": 1.5, "RPBE": 1.49}, {"member": "(11-20)", "note": "Its own record lists a doubt. It counts from the gas bound at another site. Its largest rise ends at a product far above its lowest. In its lowest product the fragment is on a neighbouring In atom, and the group's own site is bare, so the reaction energy includes any difference between those sites.", "r²SCAN+rVV10": 1.78, "HSE06-D3(BJ)": 1.9, "rev-vdW-DF2": 1.71, "RPBE": 1.72}], "agreement": {"margin": 0.03, "all methods but RPBE": {"on_each_member's_sign": {"agree": 2, "disagree": 0}, "on_each_pair's_order": {"agree": 1, "disagree": 0}}, "all methods": {"on_each_member's_sign": {"agree": 2, "disagree": 0}, "on_each_pair's_order": {"agree": 1, "disagree": 0}}, "HSE06-D3(BJ) against r²SCAN+rVV10": {"on_each_member's_sign": {"agree": 2, "disagree": 0}, "on_each_pair's_order": {"agree": 1, "disagree": 0}, "mean_difference": 0.1, "mean_absolute_difference_as_percent_of_the_mean_size": 6.0, "mean_absolute_difference_in_changes_between_members_as_percent_of_their_mean_size": 17.4}, "rev-vdW-DF2 against r²SCAN+rVV10": {"on_each_member's_sign": {"agree": 2, "disagree": 0}, "on_each_pair's_order": {"agree": 1, "disagree": 0}, "mean_difference": -0.06, "mean_absolute_difference_as_percent_of_the_mean_size": 3.6, "mean_absolute_difference_in_changes_between_members_as_percent_of_their_mean_size": 8.7}, "RPBE against r²SCAN+rVV10": {"on_each_member's_sign": {"agree": 2, "disagree": 0}, "on_each_pair's_order": {"agree": 1, "disagree": 0}, "mean_difference": -0.06, "mean_absolute_difference_as_percent_of_the_mean_size": 3.6, "mean_absolute_difference_in_changes_between_members_as_percent_of_their_mean_size": 0.0}}}, {"quantity": "the saddle's energy from the gas, in eV", "methods_and_checks": ["Plane-wave PAW DFT on slabs in the DFT code, with no zero-point terms. A learned potential proposed the structures, r²SCAN+rVV10 converged them, and any other method is a single point on those. This sort of step hasn't been checked against measurements. Where 17 of our saddles' energies from the gas were set against experiments, mostly for small molecules on silicon and metals, r²SCAN+rVV10 was off by 0.38 eV on average (70% of their mean size), and too low in 16. On the same structures the error was 0.30 eV (55%) in rev-vdW-DF2, 0.28 eV (51%) in RPBE. RPBE has no dispersion term, so can put a state that dispersion binds, as it does a large adsorbed molecule, far too high. The methods' agreement is therefore also counted without it."], "members": [{"member": "(10-10)", "note": "Its own record lists a doubt.", "r²SCAN+rVV10": 0.05, "HSE06-D3(BJ)": 0.14, "rev-vdW-DF2": 0.16, "RPBE": 0.59}, {"member": "(11-20)", "note": "Its own record lists a doubt. Its largest rise ends at a product far above its lowest. In its lowest product the fragment is on a neighbouring In atom, and the group's own site is bare, so the reaction energy includes any difference between those sites.", "r²SCAN+rVV10": 0.09, "HSE06-D3(BJ)": 0.2, "rev-vdW-DF2": 0.21, "RPBE": 0.74}], "agreement": {"margin": 0.03, "all methods but RPBE": {"on_each_member's_sign": {"agree": 2, "disagree": 0}, "on_each_pair's_order": {"agree": 1, "disagree": 0}}, "all methods": {"on_each_member's_sign": {"agree": 2, "disagree": 0}, "on_each_pair's_order": {"agree": 1, "disagree": 0}}, "HSE06-D3(BJ) against r²SCAN+rVV10": {"on_each_member's_sign": {"agree": 2, "disagree": 0}, "on_each_pair's_order": {"agree": 1, "disagree": 0}, "mean_difference": 0.1, "mean_absolute_difference_as_percent_of_the_mean_size": 142.9, "mean_absolute_difference_in_changes_between_members_as_percent_of_their_mean_size": 50.0}, "rev-vdW-DF2 against r²SCAN+rVV10": {"on_each_member's_sign": {"agree": 2, "disagree": 0}, "on_each_pair's_order": {"agree": 1, "disagree": 0}, "mean_difference": 0.115, "mean_absolute_difference_as_percent_of_the_mean_size": 164.3, "mean_absolute_difference_in_changes_between_members_as_percent_of_their_mean_size": 25.0}, "RPBE against r²SCAN+rVV10": {"on_each_member's_sign": {"agree": 2, "disagree": 0}, "on_each_pair's_order": {"agree": 1, "disagree": 0}, "mean_difference": 0.595, "mean_absolute_difference_as_percent_of_the_mean_size": 850.0, "mean_absolute_difference_in_changes_between_members_as_percent_of_their_mean_size": 275.0}}}, {"quantity": "the adsorption energy, in eV", "methods_and_checks": ["Plane-wave PAW DFT on slabs in the DFT code, with no zero-point terms. A learned potential proposed the structures, r²SCAN+rVV10 converged them, and any other method is a single point on those. This sort of step hasn't been checked against measurements. Where 17 of our saddles' energies from the gas were set against experiments, mostly for small molecules on silicon and metals, r²SCAN+rVV10 was off by 0.38 eV on average (70% of their mean size), and too low in 16. On the same structures the error was 0.30 eV (55%) in rev-vdW-DF2, 0.28 eV (51%) in RPBE. RPBE has no dispersion term, so can put a state that dispersion binds, as it does a large adsorbed molecule, far too high. The methods' agreement is therefore also counted without it."], "members": [{"member": "(10-10)", "note": "Its own record lists a doubt.", "r²SCAN+rVV10": -1.5, "HSE06-D3(BJ)": -1.49, "rev-vdW-DF2": -1.35, "RPBE": -0.9}, {"member": "(11-20)", "note": "Its own record lists a doubt. Its largest rise ends at a product far above its lowest. In its lowest product the fragment is on a neighbouring In atom, and the group's own site is bare, so the reaction energy includes any difference between those sites.", "r²SCAN+rVV10": -1.67, "HSE06-D3(BJ)": -1.65, "rev-vdW-DF2": -1.49, "RPBE": -0.98}], "agreement": {"margin": 0.03, "all methods but RPBE": {"on_each_member's_sign": {"agree": 2, "disagree": 0}, "on_each_pair's_order": {"agree": 1, "disagree": 0}}, "all methods": {"on_each_member's_sign": {"agree": 2, "disagree": 0}, "on_each_pair's_order": {"agree": 1, "disagree": 0}}, "HSE06-D3(BJ) against r²SCAN+rVV10": {"on_each_member's_sign": {"agree": 2, "disagree": 0}, "on_each_pair's_order": {"agree": 1, "disagree": 0}, "mean_difference": 0.015, "mean_absolute_difference_as_percent_of_the_mean_size": 0.9, "mean_absolute_difference_in_changes_between_members_as_percent_of_their_mean_size": 5.9}, "rev-vdW-DF2 against r²SCAN+rVV10": {"on_each_member's_sign": {"agree": 2, "disagree": 0}, "on_each_pair's_order": {"agree": 1, "disagree": 0}, "mean_difference": 0.165, "mean_absolute_difference_as_percent_of_the_mean_size": 10.4, "mean_absolute_difference_in_changes_between_members_as_percent_of_their_mean_size": 17.6}, "RPBE against r²SCAN+rVV10": {"on_each_member's_sign": {"agree": 2, "disagree": 0}, "on_each_pair's_order": {"agree": 1, "disagree": 0}, "mean_difference": 0.645, "mean_absolute_difference_as_percent_of_the_mean_size": 40.7, "mean_absolute_difference_in_changes_between_members_as_percent_of_their_mean_size": 52.9}}}, {"quantity": "the reaction energy, in eV", "methods_and_checks": ["Plane-wave PAW DFT on slabs in the DFT code, with no zero-point terms. A learned potential proposed the structures, r²SCAN+rVV10 converged them, and any other method is a single point on those. This sort of step hasn't been checked against measurements. Where 17 of our saddles' energies from the gas were set against experiments, mostly for small molecules on silicon and metals, r²SCAN+rVV10 was off by 0.38 eV on average (70% of their mean size), and too low in 16. On the same structures the error was 0.30 eV (55%) in rev-vdW-DF2, 0.28 eV (51%) in RPBE. RPBE has no dispersion term, so can put a state that dispersion binds, as it does a large adsorbed molecule, far too high. The methods' agreement is therefore also counted without it."], "members": [{"member": "(10-10)", "note": "Its own record lists a doubt.", "r²SCAN+rVV10": -0.62, "HSE06-D3(BJ)": -0.44, "rev-vdW-DF2": -0.6, "RPBE": -0.72}, {"member": "(11-20)", "note": "Its own record lists a doubt. Its largest rise ends at a product far above its lowest. In its lowest product the fragment is on a neighbouring In atom, and the group's own site is bare, so the reaction energy includes any difference between those sites.", "r²SCAN+rVV10": -0.44, "HSE06-D3(BJ)": -0.32, "rev-vdW-DF2": -0.42, "RPBE": -0.45}], "agreement": {"margin": 0.03, "all methods but RPBE": {"on_each_member's_sign": {"agree": 2, "disagree": 0}, "on_each_pair's_order": {"agree": 1, "disagree": 0}}, "all methods": {"on_each_member's_sign": {"agree": 2, "disagree": 0}, "on_each_pair's_order": {"agree": 1, "disagree": 0}}, "HSE06-D3(BJ) against r²SCAN+rVV10": {"on_each_member's_sign": {"agree": 2, "disagree": 0}, "on_each_pair's_order": {"agree": 1, "disagree": 0}, "mean_difference": 0.15, "mean_absolute_difference_as_percent_of_the_mean_size": 28.3, "mean_absolute_difference_in_changes_between_members_as_percent_of_their_mean_size": 33.3}, "rev-vdW-DF2 against r²SCAN+rVV10": {"on_each_member's_sign": {"agree": 2, "disagree": 0}, "on_each_pair's_order": {"agree": 1, "disagree": 0}, "mean_difference": 0.02, "mean_absolute_difference_as_percent_of_the_mean_size": 3.8, "mean_absolute_difference_in_changes_between_members_as_percent_of_their_mean_size": 0.0}, "RPBE against r²SCAN+rVV10": {"on_each_member's_sign": {"agree": 2, "disagree": 0}, "on_each_pair's_order": {"agree": 1, "disagree": 0}, "mean_difference": -0.055, "mean_absolute_difference_as_percent_of_the_mean_size": 10.4, "mean_absolute_difference_in_changes_between_members_as_percent_of_their_mean_size": 50.0}}}]}